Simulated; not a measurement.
{"formula": "TiCoGe", "space_group": "P-62m", "property": "Raman spectrum", "method": {"name": "harmonic modes at Γ, from force constants by displacements in r²SCAN", "program": "The DFT code, with our own scripts for the modes and their symmetries", "known_error": "In our tests on 8 metals, half of 23 measured Raman lines were met within 2.1%, but three were 13 to 15% off."}, "notes": ["Only a few kinds of bond are examined in naming a mode's motion, so it may also stretch others.", "The lines' areas aren't calculated.", "Scattering by magnons is left out.", "The k-points can move a metal's low modes far: in our tests a denser mesh raised one by half in one metal, and made a large imaginary one real in another.", "The remaining notes are on the crystal's structure and ground state.", "r²SCAN can give a metal moments that are too large, or that the real one lacks, and can choose the wrong order."], "caution": "Some of these results are doubtful; see the notes after them.", "structure": {"cell": {"a": 6.263, "c": 3.618}, "sites": [["Ti", "3f", 0.4211, 0, 0], ["Co", "3g", 0.7521, 0, 0.5], ["Ge", "1a", 0, 0, 0], ["Ge", "2d", "1/3", "2/3", 0.5]], "relaxed_in": "r²SCAN", "starting_structure": "a calculated one from the Materials Project"}, "values": {"lines_allowed_by_symmetry": 10, "strongest_line_cm-1": null, "strongest_line_percent_of_area": null, "strongest_line_efficiency_1e-9_per_cm_per_sr": null, "total_efficiency_1e-9_per_cm_per_sr": null, "lines": [{"frequency_cm-1": 134, "symmetry": "E′", "kinetic_energy_and_motion": "Ge 63%, Ti 33%"}, {"frequency_cm-1": 155, "symmetry": "E″", "kinetic_energy_and_motion": "Co 100%; stretches Co–Ge"}, {"frequency_cm-1": 174, "symmetry": "E′", "kinetic_energy_and_motion": "Ge 53%, Co 44%"}, {"frequency_cm-1": 190, "symmetry": "A1′", "kinetic_energy_and_motion": "Ti 99%"}, {"frequency_cm-1": 223, "symmetry": "E′", "kinetic_energy_and_motion": "Ti 50%, Co 43%"}, {"frequency_cm-1": 232, "symmetry": "E″", "kinetic_energy_and_motion": "Ti 100%"}, {"frequency_cm-1": 267, "symmetry": "E′", "kinetic_energy_and_motion": "Ge 50%, Ti 35%, Co 15%; stretches Co–Ge"}, {"frequency_cm-1": 270, "symmetry": "A1′", "kinetic_energy_and_motion": "Co 99%; stretches Co–Ge"}, {"frequency_cm-1": 290, "symmetry": "E′", "kinetic_energy_and_motion": "Ge 47%, Co 45%; stretches Co–Ge"}, {"frequency_cm-1": 310, "symmetry": "E′", "kinetic_energy_and_motion": "Ti 45%, Ge 39%, Co 16%; stretches Co–Ge"}], "optical_modes_by_where_symmetry_allows_them": {"Raman": "2A1′ + 2E″", "infrared": "3A2″", "Raman and infrared": "6E′", "neither Raman nor infrared": "A1″ + 2A2′"}}, "ground_state": {"method": "r²SCAN", "program": "dft", "energy_above_hull_meV_per_atom": 0, "magnetic_order": "antiferromagnetic"}, "notes_on_the_results": {"notes": ["In r²SCAN the crystal has no gap, so any laser would be in resonance.", "Its harmonic spectrum, by frozen waves, has a mode of 24i cm⁻¹ at L, so the crystal may distort at 0 K, and all of this is for the undistorted structure. r²SCAN can invent an imaginary mode in a magnetic metal: in our test it gave a stable ferromagnet (hcp Co) a large one, in two programs."]}, "run_times": {"this_property": ["r²SCAN finite-difference Γ-point phonons with their ground state (18 atoms, 448 k-points, spin-polarised): 39 min on 16 vCPUs (AMD EPYC)."]}}